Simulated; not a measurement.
{"formula": "MnRe2O8", "space_group": "C2/m", "property": "Raman spectrum", "method": {"name": "harmonic modes at Γ, from force constants by displacements in r²SCAN+U+rVV10, and Raman tensors by perturbation theory in PBEsol, with Placzek's formula for a powder's areas at 532 nm and 300 K, off resonance", "program": "The DFT code, with our own scripts for the modes, their symmetries and their areas", "known_error": "In our tests on 11 magnets with a gap, ten of them with a U, half of 62 measured Raman lines were met within 1.2%, and nine in ten within 3.8%."}, "notes": ["Strongest means of largest area. Widths aren't calculated, and a narrow line may stand taller.", "At third order the DFT code takes a magnet only in a GGA without a U, whose gap is usually far too narrow, and the response may then be several times too large. So the lines' areas, the permittivity and any longitudinal frequency are unsettled, and nothing that rests on them counts as a value.", "Only a few kinds of bond are examined in naming a mode's motion, so it may also stretch others.", "Scattering by magnons is left out.", "The values leave out spin–orbit coupling.", "The remaining notes are on the crystal's structure and ground state.", "In our tests on oxides, the gap in r²SCAN with a U missed measured ones by 0.5 eV on average, and was about as often too wide as too narrow.", "r²SCAN+U+rVV10 can choose the wrong magnetic order, or give one to a crystal that really has none."], "caution": "Some of these results are doubtful; see the notes after them.", "structure": {"cell": {"a": 9.954, "b": 5.946, "c": 5.4, "beta": 92.5}, "sites": [["Mn", "2a", 0, 0, 0], ["Re", "4i", 0.3304, 0, 0.3092], ["O", "4i", 0.1561, 0, 0.2853], ["O", "4i", 0.3743, 0, 0.6193], ["O", "8j", 0.1123, 0.2569, 0.8289]], "relaxed_in": "r²SCAN+U+rVV10 (U = 1.7 eV on Mn)", "starting_structure": "a calculated one from the Materials Project"}, "values": {"lines_allowed_by_symmetry": 15, "strongest_line_cm-1": null, "strongest_line_percent_of_area": null, "strongest_line_efficiency_1e-9_per_cm_per_sr": null, "total_efficiency_1e-9_per_cm_per_sr": null, "lines": [{"frequency_cm-1": 59, "symmetry": "Bg", "area_percent_of_strongest": null, "kinetic_energy_and_motion": "O 64%, Re 36%"}, {"frequency_cm-1": 72, "symmetry": "Ag", "area_percent_of_strongest": null, "kinetic_energy_and_motion": "Re 78%, O 22%; shifts ReO₄ groups"}, {"frequency_cm-1": 105, "symmetry": "Ag", "area_percent_of_strongest": null, "kinetic_energy_and_motion": "Re 75%, O 25%; shifts ReO₄ groups"}, {"frequency_cm-1": 122, "symmetry": "Bg", "area_percent_of_strongest": null, "kinetic_energy_and_motion": "O 89%; turns ReO₄ groups"}, {"frequency_cm-1": 131, "symmetry": "Bg", "area_percent_of_strongest": null, "kinetic_energy_and_motion": "O 69%, Re 31%; turns ReO₄ groups"}, {"frequency_cm-1": 152, "symmetry": "Ag", "area_percent_of_strongest": null, "kinetic_energy_and_motion": "O 90%; turns ReO₄ groups"}, {"frequency_cm-1": 322, "symmetry": "Ag", "area_percent_of_strongest": null, "kinetic_energy_and_motion": "O 96%; bends ReO₄ groups"}, {"frequency_cm-1": 327, "symmetry": "Bg", "area_percent_of_strongest": null, "kinetic_energy_and_motion": "O 97%; bends ReO₄ groups"}, {"frequency_cm-1": 350, "symmetry": "Bg", "area_percent_of_strongest": null, "kinetic_energy_and_motion": "O 93%; bends ReO₄ groups"}, {"frequency_cm-1": 350, "symmetry": "Ag", "area_percent_of_strongest": null, "kinetic_energy_and_motion": "O 95%; bends ReO₄ groups"}, {"frequency_cm-1": 385, "symmetry": "Ag", "area_percent_of_strongest": null, "kinetic_energy_and_motion": "O 95%; bends ReO₄ groups"}, {"frequency_cm-1": 894, "symmetry": "Ag", "area_percent_of_strongest": null, "kinetic_energy_and_motion": "O 89%; stretches Re–O antisymmetrically"}, {"frequency_cm-1": 903, "symmetry": "Bg", "area_percent_of_strongest": null, "kinetic_energy_and_motion": "O 88%; stretches Re–O antisymmetrically"}, {"frequency_cm-1": 953, "symmetry": "Ag", "area_percent_of_strongest": null, "kinetic_energy_and_motion": "O 89%; stretches Re–O antisymmetrically"}, {"frequency_cm-1": 1011, "symmetry": "Ag", "area_percent_of_strongest": null, "kinetic_energy_and_motion": "O 100%; stretches Re–O symmetrically"}], "optical_modes_by_where_symmetry_allows_them": {"Raman": "9Ag + 6Bg", "infrared": "6Au + 9Bu"}, "mean_electronic_permittivity_in_PBEsol": null}, "ground_state": {"method": "r²SCAN+U+rVV10", "program": "dft", "energy_above_hull_meV_per_atom": 0, "magnetic_order": "antiferromagnetic"}, "notes_on_the_results": {"notes": ["By the unsettled areas, the line of largest area, at 1011 cm⁻¹ and of symmetry Ag, has an efficiency of 4356 × 10⁻⁹ per cm and steradian, and 52% of the area of all the lines. Together, they have 8437 × 10⁻⁹ per cm and steradian.", "In the vibration at 1011 cm⁻¹, with the largest move of an atom taken as 0.1 Å, the first-order changes of length include +0.09 to +0.10 Å for Re–O (1.71 to 1.73 Å long, and changing most at 1.71) and −0.10 to −0.07 Å for Mn–O (2.13 to 2.14 Å long).", "For the three strongest lines by the unsettled areas, the sites with at least 15% of the kinetic energy are: O3 (53%), O2 (26%) and O1 (21%) in the Ag line at 1011 cm⁻¹; O1 (32%), O3 (30%) and O2 (29%) in the Ag line at 152 cm⁻¹; O2 (65%) and O3 (19%) in the Ag line at 953 cm⁻¹. An element's sites are numbered in the structure's order.", "With a least direct gap of only 1.58 eV in PBEsol, the Raman strengths are rough, and in our test a gap of 1.2 eV gave ZnO the wrong strongest line. They grow fast as a gap narrows, so any error in the gap shows in them, and a laser of 2.33 eV that is near the real gap, or above it, gives other strengths, by resonance.", "A separate calculation of its harmonic spectrum, by frozen waves, found no imaginary mode at its own wavevectors.", "The remaining notes are on the crystal's structure and ground state.", "The crystal's relaxation began in space group P-3 with 11 atoms in the primitive cell, and didn't keep that symmetry.", "An estimate puts this formula's other structure higher. It rests on a stored DFT result in the DFT code's r²SCAN+U+rVV10."]}, "run_times": {"this_property": ["r²SCAN+U+rVV10 finite-difference Γ-point phonons with their ground state (22 atoms, 45 k-points, spin-polarised): 6.3 min on 16 vCPUs (AMD EPYC).", "PBEsol single point, 2 runs (22 atoms, 36 k-points, spin-polarised): 17 to 18 s each on 4 vCPUs (Intel Xeon).", "PBEsol single point (22 atoms, 144 k-points, spin-polarised): 14 s on 16 vCPUs (Intel Xeon).", "PBEsol DFPT Raman tensors and χ⁽²⁾ with their ground state (22 atoms, 4×4×4 k-mesh, 96-point k-mesh for the field's response in a reduced basis, spin-polarised): 72 min on 16 vCPUs (Intel Xeon).", "PBEsol single point with band energies, 2 runs (22 atoms, 144 k-points, spin-polarised): 21 s (bands at 22 k-points) and 41 s (bands at 84 k-points) on 16 vCPUs (Intel Xeon).", "Together these used 21 vCPU-hours."]}}